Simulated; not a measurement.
{"formula": "Ca2InAlS5", "space_group": "Cmc2_1", "property": "dielectric response", "method": {"name": "r²SCAN perturbation theory, at 0 K", "program": "dft", "known_error": "In our tests against measurements, in r²SCAN, electronic permittivities of main-group and closed-shell compounds were typically 4% too high (65 crystals), and static ones under 20 were 4% off (85, mostly measured at room temperature)."}, "notes": ["The indices and the reflectance, at normal incidence, hold well below the gap and above the vibrations, and the polarisability is by Clausius and Mossotti's relation. A single permittivity is a mean over directions, and the single index and the reflectance follow from the mean electronic permittivity. The principal indices are listed lowest first, and the birefringence is their spread.", "Tensors have x along a and y in the plane of a and b, and a Born tensor is that of the atom at its site's listed position, with a row for each direction of the field. An element's sites are numbered in the structure's order.", "The listed frequencies are harmonic, at Γ and transverse, with each degenerate set given once. Stability away from Γ wasn't calculated.", "The static permittivity is for a cell that keeps its shape, so it leaves out any part from a piezoelectric strain.", "The remaining notes are on the crystal's structure and ground state.", "The gap in r²SCAN is typically 20 to 30% too narrow, by our tests."], "structure": {"cell": {"a": 3.785, "b": 17.015, "c": 12.076}, "sites": [["Ca", "4a", 0, 0.106, 0], ["Ca", "4a", 0, 0.1275, 0.3491], ["In", "4a", 0, 0.2147, 0.634], ["Al", "4a", 0, 0.4409, 0.2347], ["S", "4a", 0, 0.045, 0.6301], ["S", "4a", 0, 0.2824, 0.987], ["S", "4a", 0, 0.3127, 0.284], ["S", "4a", 0, 0.3609, 0.6675], ["S", "4a", 0, 0.4981, 0.8955]], "relaxed_in": "r²SCAN", "starting_structure": "a calculated one from the Alexandria database"}, "values": {"static_permittivity": 16.1, "electronic_permittivity": 5.51, "ionic_permittivity": 10.6, "refractive_index": 2.35, "principal_refractive_indices": [2.324, 2.345, 2.37], "birefringence": 0.045, "reflectance_below_the_gap": 0.162, "electronic_polarisability_Å3_per_formula_unit": 27.9, "static_permittivity_tensor": [[14.1, 0, 0], [0, 16.7, 0], [0, 0, 17.4]], "electronic_permittivity_tensor": [[5.61, 0, 0], [0, 5.5, 0], [0, 0, 5.4]], "born_charges_e": [{"site": "Ca1", "mean": 2.6, "tensor": [[2.38, 0, 0], [0, 2.67, 0.15], [0, 0.21, 2.75]]}, {"site": "Ca2", "mean": 2.66, "tensor": [[2.61, 0, 0], [0, 2.64, -0.14], [0, 0.23, 2.72]]}, {"site": "In", "mean": 3.42, "tensor": [[3.99, 0, 0], [0, 3.4, -0.18], [0, -0.18, 2.87]]}, {"site": "Al", "mean": 2.53, "tensor": [[2.69, 0, 0], [0, 2.78, 0.14], [0, 0.31, 2.13]]}, {"site": "S1", "mean": -2.14, "tensor": [[-2.49, 0, 0], [0, -2.32, -0.13], [0, -0.08, -1.59]]}, {"site": "S2", "mean": -2.37, "tensor": [[-2.82, 0, 0], [0, -1.87, 0.29], [0, 0.35, -2.43]]}, {"site": "S3", "mean": -2.28, "tensor": [[-2.31, 0, 0], [0, -2.45, -0.18], [0, -0.22, -2.09]]}, {"site": "S4", "mean": -2.31, "tensor": [[-2.16, 0, 0], [0, -2.48, -0.04], [0, -0.07, -2.28]]}, {"site": "S5", "mean": -2.11, "tensor": [[-1.88, 0, 0], [0, -2.36, -0.01], [0, 0.11, -2.09]]}], "infrared_active_frequencies_cm-1": [51, 76, 79, 82, 85, 91, 107, 118, 121, 122, 128, 138, 139, 145, 153, 156, 177, 185, 186, 189, 191, 206, 212, 213, 218, 220, 232, 234, 244, 267, 272, 274, 299, 302, 304, 333, 340, 405, 426, 430, 498, 522], "permittivity_that_each_adds": [1.17, 0.17, 0.04, 0.08, 0.57, 0.01, 0.88, 0.04, 0.47, 0.99, 0.28, 0.01, 0.0, 0.02, 0.27, 0.0, 0.15, 0.37, 0.02, 0.28, 0.13, 0.92, 0.4, 1.73, 0.06, 0.32, 0.25, 0.1, 0.19, 0.04, 0.01, 0.03, 0.04, 0.0, 0.0, 0.01, 0.01, 0.23, 0.17, 0.01, 0.1, 0.01], "other_optical_frequencies_cm-1": [59, 92, 102, 122, 148, 193, 205, 229, 404], "highest_polar_longitudinal_frequency_cm-1": 525}, "ground_state": {"method": "r²SCAN", "program": "dft", "energy_above_hull_meV_per_atom": 37, "magnetic_order": "none"}, "notes_on_the_results": {"notes": ["Of the 10.6 that the ions add to the mean permittivity, 1.73 comes from the vibration at 213 cm⁻¹ (kinetic energy 66% S and 30% Ca), 1.17 from that at 51 cm⁻¹ (44% In, 35% S and 15% Ca) and 0.99 from that at 122 cm⁻¹ (58% S and 34% Ca). The polar vibrations' mean frequency, weighted by what each adds and taken over inverse squares, is 108 cm⁻¹.", "The lowest optical vibration's kinetic energy is 44% In, 35% S and 15% Ca, and the highest one's 63% Al and 36% S."]}, "run_times": {"this_property": ["r²SCAN DFPT Γ-point phonons, permittivity and Born charges with their ground state (18 atoms, 81 k-points, further k-points of its own for the field's response): 80 s on 16 vCPUs (AMD EPYC)."]}}